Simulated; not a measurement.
{"formula": "KAgSn2I6", "space_group": "R3", "property": "relaxed structure and formation energy", "method": {"name": "r²SCAN+rVV10", "program": "our DFT code"}, "notes": ["A learned potential took the relaxation's first steps, and DFT finished it. No distortion of lower symmetry was looked for, except any that an order of spins or orbitals brings, so the crystal may be unstable against one.", "The values with spin–orbit coupling rest on a further run, with no atom moved. All the others leave it out. In our tests on six compounds, our DFT code and VASP differed by 0.01 eV per atom on average in the coupling's effect on the formation energy.", "The hull is built from a list of measured and predicted phases of these elements, in the same method. Most of those were relaxed by a learned potential and then loosely by DFT, which in a few left the potential's cell as it was.", "In our tests the cohesive energies of 22 transition metals missed by 0.4 eV per atom on average, and a compound carries its elements' errors in proportion.", "A label such as Sn1 counts that element's sites, in the structure's order.", "The formation energy is relative to bcc K, fcc Ag, grey Sn and solid I₂.", "Our list of phases has no other structure of this formula, so none was compared.", "r²SCAN+rVV10 puts Cu's and Ag's filled d levels too high, so such a compound's gap is typically 1 to 2 eV too narrow, and can close.", "With spin–orbit coupling a gap in r²SCAN+rVV10 is usually too narrow, so it needn't be nearer the real one than the gap without."], "structure": {"cell": {"a": 7.904, "c": 22.158}, "sites": [["K", "3a", 0, 0, 0], ["Ag", "3a", 0, 0, 0.4917], ["Sn", "3a", 0, 0, 0.306], ["Sn", "3a", 0, 0, 0.8157], ["I", "9b", 0.0162, 0.3385, 0.2341], ["I", "9b", 0.0097, 0.6307, 0.0748]], "relaxed_in": "r²SCAN+rVV10", "before_relaxation": {"source": "a calculated one from the Alexandria database", "space_group": "R3", "cell": {"a": 8.11, "c": 22.22}, "sites": [["K", "3a", 0, 0, 0], ["Ag", "3a", 0, 0, 0.4904], ["Sn", "3a", 0, 0, 0.2979], ["Sn", "3a", 0, 0, 0.8068], ["I", "9b", 0.0031, 0.3354, 0.2253], ["I", "9b", 0.0174, 0.6222, 0.0657]]}}, "values": {"formation_energy_eV_per_atom": -0.662, "energy_above_hull_meV_per_atom": 47, "cohesive_energy_eV_per_atom": 2.64, "band_gap_eV": 1.56, "gap_is_direct": false, "least_direct_gap_eV": 1.69, "density_g_per_cm3": 4.76, "volume_Å3_per_atom": 39.96, "magnetic_order": "none", "formation_energy_with_spin_orbit_eV_per_atom": -0.644, "band_gap_with_spin_orbit_eV": 1.36, "least_direct_gap_with_spin_orbit_eV": 1.39, "dimensions_of_bonding": 3, "is_polar": true, "nearest_neighbours_Å": {"Sn–I": 3.03, "Ag–I": 3.05, "K–I": 3.39}, "neighbours": {"K": "6 I (3 at 3.39 and 3 at 3.52 Å) [KI₆ octahedron, angles 85 to 98°]", "Ag": "6 I at 3.05 Å [AgI₆ octahedron]", "Sn1": "6 I (3 at 3.06 and 3 at 3.32 Å) [SnI₆ octahedron, angles 79 to 97°]", "Sn2": "6 I (3 at 3.03 and 3 at 3.33 Å) [SnI₆ octahedron, angles 83 to 93°]", "I1": "1 Ag at 3.05 Å, 2 Sn at 3.06 and 3.33 Å and 1 K at 3.52 Å", "I2": "2 Sn at 3.03 and 3.32 Å, 1 Ag at 3.05 Å and 1 K at 3.39 Å"}, "lowest_mixture_of_other_formulas": [{"formula": "KSnI3", "space_group": "Pnma", "share_of_atoms": 0.5, "formation_energy_eV_per_atom": -0.997, "structure_is_from": "the Materials Project"}, {"formula": "SnI2", "space_group": "P3m1", "share_of_atoms": 0.3, "formation_energy_eV_per_atom": -0.523, "structure_is_by_analogy": true}, {"formula": "AgI", "space_group": "P6_3mc", "share_of_atoms": 0.2, "formation_energy_eV_per_atom": -0.269, "structure_is_from": "the Materials Project"}], "energy_above_that_mixture_meV_per_atom": 47}, "notes_on_the_results": {"notes": ["Through its 6 I, Ag shares a face with 1 Sn, edges with 3 Sn, and corners with 3 Sn. Through its 6 I, Sn1 shares a face with 1 Ag, and corners with 3 Ag and 6 Sn (Sn–I–Sn 128 to 142°). Through its 6 I, Sn2 shares edges with 3 Ag, and corners with 6 Sn (Sn–I–Sn 128 to 142°). That count leaves out K.", "No moments survive from a start with parallel spins.", "The band gap is indirect, from Γ to the zone-boundary point k = (0, 0.5, 1). The least direct gap lies at a point near k = (0, 0, 0.1). Here k is in the reciprocal axes of the conventional cell."], "on_the_method": {"known_error": "On compounds with a large volume per atom in our tests, it missed measured formation enthalpies by 0.06 eV per atom and volumes by 1.7% on average. Its competing phases and elements may have used any of our builds. Put on one zero, their energies agreed within 0.13 meV per atom in nine of ten, but about one magnetic run in fifty ended in another state."}}, "run_times": {"relaxation_and_ground_state": ["The learned potential PET-MAD, first guess at the structure, which DFT may not use (10 atoms): 13 s on 4 vCPUs (AMD EPYC).", "Our DFT code, r²SCAN+rVV10 single point, 2 runs (10 atoms): 8 s (16 k-points) and 16 s (25 k-points, spin-polarised) on 4 vCPUs (Intel Xeon).", "Our DFT code, r²SCAN+rVV10 relaxation (10 atoms, 25 k-points, 10 steps): 47 s on 4 vCPUs (Intel Xeon).", "Our DFT code, r²SCAN+rVV10 relaxation (10 atoms, 100 k-points, 2 steps): 9 s on 16 vCPUs (Intel Xeon).", "Our DFT code, r²SCAN+rVV10 single point with band energies, 2 runs (10 atoms, 25 k-points): 7 s (bands at 35 k-points) and 11 s (bands at 53 k-points) on 16 vCPUs (Intel Xeon).", "Our DFT code, r²SCAN+rVV10 single point with band energies (10 atoms, 25 k-points, bands at 9 k-points): 15 s on 4 vCPUs (Intel Xeon).", "Our DFT code, r²SCAN+rVV10+SOC single point with band energies, 2 runs (10 atoms, 16 k-points): 11 s (with a search for the band edges over many further k-points) and 17 s (bands at 11 k-points) on 16 vCPUs (Intel Xeon).", "Together these used 21 vCPU-minutes."]}}